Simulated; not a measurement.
{"formula": "MgCoSnF6", "space_group": "P312", "property": "refractive index and optical absorption", "method": {"name": "r²SCAN+U by independent particles, moved to HSE06's gap, without excitons, local fields, phonons or spin–orbit coupling", "program": "dft", "known_error": "We have no test on magnets, and in our tests on 54 other crystals with direct gaps over 1.2 eV, it missed the refractive index measured below the gap by 3% on average."}, "notes": ["In a magnet one shift for all transitions is crude, and those within an ion's own shell, which colour many such crystals, are missing.", "The onsets share the error of HSE06's gap. In our tests on 44 magnetic insulators of 3d metals, HSE06 missed the measured gap, mostly an edge of absorption, by 0.7 eV on average, and was usually too wide.", "The remaining notes are on the crystal's structure and ground state.", "In our tests on five chlorides and bromides, the gap in r²SCAN with a U was up to 1.5 eV too narrow. We have tested no fluoride, whose gap may be several eV too narrow.", "r²SCAN+U can choose the wrong magnetic order, or give one to a crystal that really has none."], "caution": "Some of these results are doubtful; see the notes after them.", "values": {"refractive_index_at_long_wavelengths": 1.61, "electronic_permittivity": 2.61, "refractive_index_at_589_nm": 1.64, "birefringence_at_long_wavelengths": 0.004, "birefringence_at_589_nm": 0.005, "abbe_number": 34, "onset_of_direct_absorption_at_1_per_μm_eV": 5.51, "onset_above_band_gap_eV": 0.73, "onset_of_direct_absorption_at_10_per_μm_eV": 5.58, "direct_absorption_at_589_nm_per_μm": 0, "efficiency_of_an_ideal_solar_cell_0.5_μm_thick_by_direct_absorption_percent": 0.0}, "structure": {"cell": {"a": 5.324, "c": 5.084}, "sites": [["Mg", "1a", 0, 0, 0], ["Co", "1c", "1/3", "2/3", 0], ["Sn", "1f", "2/3", "1/3", 0.5], ["F", "6l", 0.0241, 0.3256, 0.7878]], "relaxed_in": "r²SCAN+U (U = 2.3 eV on Co)", "starting_structure": "a calculated one from the Alexandria database"}, "ground_state": {"method": "r²SCAN+U", "program": "dft", "energy_above_hull_meV_per_atom": 65, "magnetic_order": "antiferromagnetic", "kind_of_order_is_decided_in_this_method": false}, "notes_on_the_results": {"notes": ["Every transition is moved up by 1.22 eV, which makes the least direct gap 4.80 eV, as in HSE06. That is also its band gap, to within 0.02 eV.", "The transition across r²SCAN+U's least direct gap is weak: its Kane energy 2|p|²/m is 0.02 eV, as a mean over polarisations (0.03 across c and 0.00 along c). The first transition at that point whose mean Kane energy is 1 eV or more lies 1.10 eV higher.", "Direct absorption that is under 1 per μm, but can still matter in a thick piece, begins at the least direct gap of 4.80 eV.", "Some polarisation reaches 1 per μm at 5.50 eV, and at 5.72 eV all of them do, a spread of 0.21 eV. By axis, it is first reached at 5.51 eV across c and 5.72 eV along c.", "Up to 12 eV, the mean ε₂, smoothed by 0.1 eV, has peaks of 2.9 at 6.5 eV, 3.7 at 7.2 eV and 2.1 at 10.7 eV.", "The order of its spins splits polarisations that the given structure makes alike, so the spread of the onsets is unsure, and the birefringence may owe something to that order.", "The remaining notes are on the crystal's structure and ground state.", "The magnetic order is undecided, since the lowest states are too close to rank with confidence."]}, "run_times": {"this_property": ["HSE06 single point with band energies (18 atoms, 24 k-points, bands at 4 k-points, spin-polarised): 73 s on 16 vCPUs (AMD EPYC).", "r²SCAN+U single point with independent-particle optics (18 atoms, 192 k-points, 147 bands, k·p interpolation between the k-points, spin-polarised): 1.8 min on 16 vCPUs (AMD EPYC).", "r²SCAN+U single point with independent-particle optics (18 atoms, 192 k-points, 1 k-point for the optics, 42 empty bands, spin-polarised): 72 s on 16 vCPUs (AMD EPYC).", "Together these used 67 vCPU-minutes."]}}